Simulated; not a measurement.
{"formula": "SiCl2", "space_group": "C2/c", "property": "effective masses", "method": {"name": "r²SCAN+rVV10 without spin–orbit coupling or phonons, as the bare bands' conductivity masses, averaged over each edge's carriers at 300 K", "program": "The DFT code and BoltzTraP2 26.3.1"}, "notes": ["A carrier's mass is the harmonic mean over directions.", "The distance to the next band is the least at one k-point, among the states within 0.1 eV of the edge.", "A density-of-states mass gives the effective density of states at 300 K, and can lie under the conductivity mass where a band isn't parabolic.", "Values are capped at 50 mₑ. A heavier mass is only rough, and the interpolation's noise can make it far too light.", "Coordinates of k are in the reciprocal axes of the conventional cell.", "The remaining notes are on the crystal's structure and ground state.", "A real form can lie above another if it is made at high pressure or temperature. DFT can also misrank two forms, as r²SCAN puts rutile above anatase, and hcp Co above bcc.", "In a crystal of molecules, the gap in r²SCAN+rVV10 was typically 35 to 45% narrower than by G₀W₀ in our tests."], "caution": "Some of these results are doubtful; see the notes after them.", "structure": {"cell": {"a": 17.456, "b": 9.643, "c": 13.219, "beta": 110.49}, "sites": [["Si", "8f", 0.1177, 0.199, 0.4875], ["Si", "8f", 0.1459, 0.4046, 0.411], ["Si", "8f", 0.2173, 0.0285, 0.5023], ["Cl", "8f", 0.008, 0.1158, 0.3943], ["Cl", "8f", 0.0718, 0.439, 0.9271], ["Cl", "8f", 0.1173, 0.2509, 0.6376], ["Cl", "8f", 0.1294, 0.3745, 0.2514], ["Cl", "8f", 0.1957, 0.1415, 0.081], ["Cl", "8f", 0.2029, 0.0162, 0.845]], "relaxed_in": "r²SCAN+rVV10", "starting_structure": "a measured one from the Crystallography Open Database"}, "values": {"electron_mass_mₑ": 2.7, "electron_masses_by_direction_mₑ": {"along a": 2.1, "along b": 2.7, "normal to the ab plane": 3.5}, "electron_density_of_states_mass_mₑ": 2.2, "effective_density_of_conduction_states_at_300_K_per_cm3": 8.3e+19, "conduction_bottom_at": "Γ", "distance_to_the_next_conduction_band_eV": 0.0, "hole_mass_mₑ": 8.0, "hole_masses_by_direction_mₑ": {"at 3° from [101]": 3.1, "at 19° from [10−1]": 37, "along b": "over 50"}, "hole_density_of_states_mass_mₑ": 11, "effective_density_of_valence_states_at_300_K_per_cm3": 9.7e+20, "valence_top_at": "near k = (0.33, 0.22, −0.44)", "distance_to_the_next_valence_band_eV": 0.0}, "ground_state": {"method": "r²SCAN+rVV10", "program": "dft", "energy_above_hull_meV_per_atom": 92, "magnetic_order": "none"}, "notes_on_the_results": {"notes": ["Holes, whose edge lies at a point near k = (0.33, 0.22, −0.44): 3.07 mₑ at 3° from [101], 36.7 at 19° from [10−1] and 51 along b, with a harmonic mean of 8.04. Their density-of-states mass, with all bands and valleys, is 11.4 mₑ. At the edge's own wavevector, the next band lies 0.10 eV lower. Among the states within 0.1 eV of the edge, that vertical distance falls to zero.", "The remaining notes are on the crystal's structure and ground state.", "Another structure of this formula, one from the Materials Project in space group Pnma, whose strongest bonds, judged by their lengths, form chains, lies 17 meV per atom below the crystal."], "on_the_method": {"known_error": "We have no test on crystals of molecules or on bands as narrow as its holes', whose masses depend strongly on the functional, and whose real carriers often hop as small polarons."}}, "run_times": {"this_property": ["r²SCAN+rVV10 single point with band energies, 6 runs (36 atoms, 15 k-points): from 9 s (bands at 23 k-points) to 4.2 min (bands at 181 k-points) on 16 vCPUs, summing to 9.9 min.", "BoltzTraP2, band interpolation and Boltzmann transport (36 atoms, 5 bands, 338 irreducible k-points): 4 s on 4 vCPUs (AMD EPYC).", "Together these used 2.6 vCPU-hours."]}}